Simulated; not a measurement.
{"material": "amorphous Si₃N₄ on SiGe", "family": "amorphous insulators on silicon, germanium and other cubic channels", "design": {"channel": "SiGe", "host": "Si", "guest": null, "share": 0.3, "nitrogen": 1}, "what": "one periodic stack of amorphous Si₃N₄ and SiGe(001), with two interfaces", "formula": "Ge44N104Si114", "method": "A stack is periodic, with two abrupt interfaces on SiGe(001), and has no native oxide, interlayer, hydrogen or fixed charge. The insulator has just enough extra anions to take the electrons of the faces' cut bonds. The channel is an unstrained, ordered cell of eight atoms, and not a random alloy. The insulator was melted and quenched between the faces by the learned potential PET-MAD, with every mass set to 25 u, under restraints that keep the channel whole, its back bonds free of anions, the anions apart and the film unpolarised. Then r²SCAN relaxed it for up to about eight steps at one k-point, with the channel's inner planes held, and lined up the two sides by the potentials at their atoms. The insulator's edges are medians over 4 cells of the glass alone, which PET-MAD quenched and r²SCAN relaxed. They are from PBE0 with 1/ε∞ of exact exchange, in one snapshot of PET-MAD's zero-point and 300 K vibrations. The channel's edges are HSE06's at r²SCAN's lattice, with the valence edge raised as spin–orbit coupling raises r²SCAN's. The code is our DFT code, but for the channel's lattice and spin–orbit shift and the glass's ε∞, which are VASP's.", "check_against_measurements": {"summary": "This method failed its check, against internal photoemission from one group on 12 channels and photoemission from seven groups on silicon. Between channels, a change in the insulator's conduction edge over the channel's valence edge was 0.68 eV off (root mean square), where 0.5 was allowed and predicting no change gives 0.70. A change of insulator was 0.69 eV off for electrons, against 0.64, and 0.87 for holes, against 0.92. Without silica, both were about twice as far off as predicting no change. Against internal photoemission, the conduction edges of insulators other than silica lay 0.5 eV too low on silicon, on average, and 0.5 eV too high on germanium. Barriers for holes were 0.7 eV too high on average, and Al₂O₃'s and HfO₂'s on silicon 0.9 to 2.3 eV too high. Nine of the alloy channels weren't compared, SiGe among them. The channel's gap, which the barrier for electrons subtracts, is unchecked, as are the density, the permittivity and the bonds.", "properties": {}}, "caveats": ["The potential feels no long-range field, and it sets where the ions near the interface end up, and so the interface's dipole. Melting eight pairs again in r²SCAN moved their mean barriers by up to 0.7 eV, and the standard errors leave that out.", "A stack has a gap if r²SCAN gives it over 0.3 eV at its one k-point. The others are averaged in, and the mean is unsound if they are the majority.", "By our own rule, a cell is partly crystallised if its cations' strongest Bragg peak is over half a perfect crystal's. Glassy ones have 0.15 to 0.4 of it, and some lie between.", "The hybrid's gaps of these glasses can miss those of real films by about 2 eV either way. Silica's is 9.9 eV against a measured 8.9 (Afanas'ev and Stesmans, 2000)."], "this_stack": {"electron_barrier_ev": null, "hole_barrier_ev": null, "r2scan_gap_at_one_k_point_ev": 0.188}, "mean_of_all_stacks": {"electron_barrier_ev": null, "hole_barrier_ev": null, "percent_with_a_gap": 20.0}, "partly_crystallised": false, "strongest_bragg_peak_of_the_cations": 0.19, "mean_atom_of_the_channel_faces": {"bonds_to_insulator_anions": 1.875, "bonds_to_insulator_cations": 0.312, "bonds_along_the_face": 0.0, "share_with_under_four_bonds": 0.125}, "largest_force_left_ev_angstrom": 0.124, "quench_ps": 13.8, "structure_from_learned_potential": {"lattice_angstrom": [[11.106, 0.0, 0.0], [0.0, 11.106, 0.0], [0.0, 0.0, 33.056]], "sites_fractional": [["Si", 0.9404, 0.0126, 0.4401], ["Ge", 0.2192, 0.2068, 0.4259], ["Si", 0.0486, 0.5065, 0.4221], ["Ge", 0.2644, 0.7362, 0.421], ["Si", 0.5288, 0.0422, 0.4155], ["Ge", 0.7479, 0.2583, 0.4103], ["Si", 0.5233, 0.4705, 0.4284], ["Ge", 0.7353, 0.6854, 0.4196], ["Si", 0.1487, 0.3695, 0.3803], ["Ge", 0.375, 0.1361, 0.3754], ["Si", 0.1238, 0.8666, 0.3854], ["Ge", 0.3947, 0.6045, 0.3827], ["Si", 0.6164, 0.3794, 0.3725], ["Ge", 0.8907, 0.124, 0.3788], ["Si", 0.6217, 0.8633, 0.385], ["Ge", 0.8896, 0.5966, 0.3754], ["Si", 0.0145, 0.2548, 0.3379], ["Ge", 0.2423, 0.9995, 0.3386], ["Si", 0.0016, 0.7485, 0.3381], ["Ge", 0.2563, 0.5015, 0.3366], ["Si", 0.501, 0.2503, 0.333], ["Ge", 0.7475, 0.9938, 0.3395], ["Si", 0.5034, 0.7462, 0.3392], ["Ge", 0.7468, 0.499, 0.3329], ["Si", 0.1223, 0.125, 0.294], ["Ge", 0.3778, 0.375, 0.294], ["Si", 0.1223, 0.625, 0.294], ["Ge", 0.3778, 0.875, 0.294], ["Si", 0.6223, 0.125, 0.294], ["Ge", 0.8778, 0.375, 0.294], ["Si", 0.6223, 0.625, 0.294], ["Ge", 0.8778, 0.875, 0.294], ["Si", 0.0027, 0.0, 0.252], ["Ge", 0.2472, 0.25, 0.252], ["Si", 0.0027, 0.5, 0.252], ["Ge", 0.2472, 0.75, 0.252], ["Si", 0.5027, 0.0, 0.252], ["Ge", 0.7472, 0.25, 0.252], ["Si", 0.5027, 0.5, 0.252], ["Ge", 0.7472, 0.75, 0.252], ["Si", 0.1223, 0.375, 0.21], ["Ge", 0.3778, 0.125, 0.21], ["Si", 0.1223, 0.875, 0.21], ["Ge", 0.3778, 0.625, 0.21], ["Si", 0.6223, 0.375, 0.21], ["Ge", 0.8778, 0.125, 0.21], ["Si", 0.6223, 0.875, 0.21], ["Ge", 0.8778, 0.625, 0.21], ["Si", 0.0027, 0.25, 0.168], ["Ge", 0.2472, 0.0, 0.168], ["Si", 0.0027, 0.75, 0.168], ["Ge", 0.2472, 0.5, 0.168], ["Si", 0.5027, 0.25, 0.168], ["Ge", 0.7472, 0.0, 0.168], ["Si", 0.5027, 0.75, 0.168], ["Ge", 0.7472, 0.5, 0.168], ["Si", 0.1223, 0.125, 0.126], ["Ge", 0.3778, 0.375, 0.126], ["Si", 0.1223, 0.625, 0.126], ["Ge", 0.3778, 0.875, 0.126], ["Si", 0.6223, 0.125, 0.126], ["Ge", 0.8778, 0.375, 0.126], ["Si", 0.6223, 0.625, 0.126], ["Ge", 0.8778, 0.875, 0.126], ["Si", 0.0107, 0.9963, 0.0825], ["Ge", 0.2483, 0.2483, 0.0812], ["Si", 0.9989, 0.5084, 0.0838], ["Ge", 0.2504, 0.7475, 0.0855], ["Si", 0.4974, 0.0067, 0.0847], ["Ge", 0.7418, 0.2539, 0.0851], ["Si", 0.497, 0.5084, 0.0829], ["Ge", 0.7447, 0.7552, 0.0834], ["Si", 0.118, 0.3809, 0.0432], ["Ge", 0.3838, 0.1229, 0.0369], ["Si", 0.147, 0.8733, 0.0405], ["Ge", 0.3784, 0.6401, 0.0393], ["Si", 0.6199, 0.386, 0.043], ["Ge", 0.882, 0.1316, 0.0472], ["Si", 0.6212, 0.8901, 0.0442], ["Ge", 0.8824, 0.6451, 0.0404], ["Si", 0.9923, 0.2571, 0.0039], ["Ge", 0.3101, 0.9523, 0.9884], ["Si", 0.0191, 0.7645, 0.9982], ["Ge", 0.2126, 0.5372, 0.0019], ["Si", 0.5148, 0.2537, 0.9995], ["Ge", 0.7281, 0.0439, 0.0041], ["Si", 0.5178, 0.7646, 0.0004], ["Ge", 0.7785, 0.4842, 0.0033], ["N", 0.4315, 0.0468, 0.4572], ["N", 0.0602, 0.354, 0.7694], ["N", 0.9814, 0.8914, 0.9687], ["N", 0.974, 0.821, 0.8382], ["Si", 0.072, 0.0247, 0.9538], ["Si", 0.0949, 0.5524, 0.9332], ["N", 0.4963, 0.5095, 0.9229], ["N", 0.7484, 0.8923, 0.5543], ["N", 0.2907, 0.4261, 0.7519], ["N", 0.7317, 0.7596, 0.8329], ["N", 0.2267, 0.66, 0.5687], ["Si", 0.5888, 0.0687, 0.8587], ["Si", 0.681, 0.5465, 0.5004], ["Si", 0.397, 0.9257, 0.6217], ["N", 0.6318, 0.5643, 0.4494], ["N", 0.8792, 0.687, 0.6521], ["N", 0.7143, 0.6945, 0.5142], ["Si", 0.0612, 0.3576, 0.7148], ["Si", 0.6194, 0.5849, 0.9434], ["Si", 0.3804, 0.0312, 0.7124], ["N", 0.8098, 0.4469, 0.634], ["N", 0.4272, 0.2953, 0.9582], ["N", 0.4338, 0.0248, 0.6624], ["Si", 0.4099, 0.3951, 0.631], ["Si", 0.2027, 0.3809, 0.7923], ["Si", 0.876, 0.9131, 0.5854], ["N", 0.3656, 0.8683, 0.8844], ["Si", 0.4031, 0.2064, 0.4683], ["Si", 0.0506, 0.0962, 0.8668], ["N", 0.2791, 0.253, 0.8117], ["Si", 0.7226, 0.1488, 0.4762], ["N", 0.486, 0.0595, 0.8167], ["Si", 0.9262, 0.9868, 0.6654], ["N", 0.6683, 0.115, 0.5233], ["N", 0.1266, 0.1546, 0.571], ["N", 0.9852, 0.0274, 0.9079], ["N", 0.2142, 0.9725, 0.9419], ["N", 0.0975, 0.8882, 0.773], ["N", 0.948, 0.1343, 0.8298], ["N", 0.3932, 0.1795, 0.7388], ["Si", 0.5964, 0.5903, 0.7261], ["N", 0.2433, 0.9146, 0.6056], ["Si", 0.4015, 0.4999, 0.7201], ["Si", 0.7632, 0.7945, 0.6554], ["N", 0.8226, 0.0618, 0.6986], ["N", 0.5219, 0.299, 0.8121], ["Si", 0.4907, 0.5826, 0.8781], ["Si", 0.8276, 0.2292, 0.8613], ["N", 0.6388, 0.1773, 0.9819], ["Si", 0.4939, 0.8505, 0.9133], ["N", 0.127, 0.6942, 0.6405], ["Si", 0.7885, 0.0215, 0.5305], ["N", 0.9305, 0.2981, 0.6943], ["N", 0.749, 0.8254, 0.7066], ["Si", 0.4232, 0.9079, 0.4804], ["N", 0.0464, 0.4761, 0.6804], ["Si", 0.255, 0.4988, 0.5641], ["N", 0.863, 0.7281, 0.4529], ["N", 0.8163, 0.9494, 0.7804], ["N", 0.0839, 0.6585, 0.8923], ["N", 0.9933, 0.4457, 0.9121], ["Si", 0.2649, 0.2453, 0.8635], ["Si", 0.5357, 0.4374, 0.8], ["Si", 0.499, 0.6599, 0.6436], ["N", 0.0478, 0.0603, 0.6467], ["N", 0.6066, 0.9268, 0.8843], ["N", 0.8387, 0.8005, 0.907], ["N", 0.6471, 0.688, 0.7626], ["N", 0.5987, 0.4597, 0.5321], ["N", 0.4753, 0.6202, 0.6956], ["N", 0.5829, 0.7072, 0.9012], ["N", 0.8378, 0.2085, 0.7681], ["N", 0.1794, 0.2734, 0.6978], ["N", 0.3482, 0.6231, 0.8654], ["N", 0.3312, 0.1242, 0.8888], ["N", 0.5249, 0.4808, 0.7522], ["Si", 0.2436, 0.7556, 0.6105], ["Si", 0.4274, 0.1415, 0.6264], ["N", 0.1155, 0.6487, 0.4339], ["N", 0.1607, 0.9882, 0.8536], ["Si", 0.4331, 0.22, 0.9116], ["N", 0.1114, 0.2426, 0.8735], ["N", 0.0045, 0.4049, 0.4546], ["N", 0.2372, 0.4919, 0.9459], ["N", 0.7623, 0.0207, 0.9477], ["Si", 0.1941, 0.6136, 0.8534], ["Si", 0.4766, 0.3722, 0.5161], ["N", 0.9725, 0.5841, 0.579], ["Si", 0.7761, 0.697, 0.7346], ["N", 0.8895, 0.3593, 0.9841], ["N", 0.8209, 0.9232, 0.6343], ["Si", 0.6992, 0.8028, 0.8809], ["Si", 0.5038, 0.5569, 0.5631], ["N", 0.8428, 0.0353, 0.4791], ["Si", 0.1176, 0.8694, 0.8225], ["N", 0.3933, 0.7714, 0.6312], ["Si", 0.8801, 0.9366, 0.9323], ["N", 0.2486, 0.1548, 0.6338], ["Si", 0.1506, 0.1293, 0.6819], ["N", 0.036, 0.8935, 0.4326], ["N", 0.5243, 0.9186, 0.5183], ["Si", 0.1763, 0.2712, 0.6054], ["Si", 0.033, 0.7735, 0.7421], ["N", 0.8005, 0.2598, 0.9105], ["N", 0.4864, 0.2726, 0.6199], ["N", 0.0659, 0.1529, 0.9781], ["N", 0.9321, 0.3177, 0.5365], ["Si", 0.0995, 0.6163, 0.6827], ["N", 0.4794, 0.7925, 0.8151], ["N", 0.0113, 0.7118, 0.5077], ["Si", 0.1591, 0.0425, 0.6078], ["Si", 0.0158, 0.7484, 0.456], ["Si", 0.8995, 0.1747, 0.7208], ["N", 0.3417, 0.7982, 0.4641], ["N", 0.3853, 0.3963, 0.6834], ["N", 0.4507, 0.8584, 0.9635], ["Si", 0.087, 0.6334, 0.545], ["Si", 0.9849, 0.6992, 0.6142], ["N", 0.8977, 0.7245, 0.7654], ["N", 0.5705, 0.1593, 0.901], ["N", 0.4388, 0.9266, 0.7428], ["Si", 0.7682, 0.5745, 0.6545], ["N", 0.0393, 0.1204, 0.7304], ["Si", 0.3166, 0.3014, 0.7171], ["Si", 0.1005, 0.9868, 0.7346], ["Si", 0.8208, 0.0882, 0.8013], ["N", 0.7838, 0.2858, 0.4656], ["Si", 0.3688, 0.4217, 0.9318], ["N", 0.4734, 0.5305, 0.6153], ["Si", 0.9516, 0.2774, 0.7955], ["N", 0.0823, 0.6333, 0.9771], ["N", 0.5662, 0.556, 0.8325], ["N", 0.1238, 0.4772, 0.5382], ["N", 0.9037, 0.3537, 0.8392], ["N", 0.1249, 0.6682, 0.7278], ["N", 0.7495, 0.5007, 0.945], ["N", 0.1483, 0.4701, 0.8377], ["Si", 0.2687, 0.9851, 0.893], ["Si", 0.4238, 0.2004, 0.7918], ["Si", 0.9346, 0.3891, 0.6516], ["N", 0.9961, 0.8262, 0.5872], ["Si", 0.6938, 0.1571, 0.934], ["N", 0.8955, 0.0647, 0.5651], ["Si", 0.9776, 0.196, 0.5657], ["N", 0.614, 0.6587, 0.9862], ["Si", 0.8611, 0.6663, 0.5009], ["Si", 0.0395, 0.3829, 0.8666], ["N", 0.5292, 0.703, 0.561], ["Si", 0.829, 0.9362, 0.7279], ["Si", 0.8947, 0.3768, 0.4875], ["N", 0.36, 0.3437, 0.8875], ["Si", 0.6247, 0.7969, 0.5392], ["N", 0.6443, 0.1339, 0.4317], ["Si", 0.8583, 0.3915, 0.9349], ["Si", 0.5207, 0.0735, 0.5396], ["N", 0.7269, 0.1236, 0.8411], ["N", 0.018, 0.3238, 0.6083], ["N", 0.2262, 0.0126, 0.7066], ["N", 0.6548, 0.6906, 0.6413], ["Si", 0.9685, 0.7532, 0.8832], ["N", 0.2116, 0.7496, 0.8275], ["N", 0.4474, 0.2104, 0.519], ["N", 0.981, 0.8944, 0.7094], ["N", 0.4692, 0.3608, 0.4622], ["Si", 0.8524, 0.8128, 0.8052], ["Si", 0.3551, 0.7673, 0.8455], ["N", 0.7394, 0.5716, 0.707], ["Si", 0.6042, 0.6965, 0.8098], ["N", 0.3849, 0.4776, 0.5389], ["Si", 0.4712, 0.9291, 0.7893], ["Si", 0.9982, 0.4336, 0.5661], ["N", 0.2643, 0.397, 0.6049], ["N", 0.8327, 0.5133, 0.5005], ["N", 0.462, 0.0376, 0.5875]]}, "structure_after_r2scan": {"lattice_angstrom": [[11.106, 0.0, 0.0], [0.0, 11.106, 0.0], [0.0, 0.0, 33.056]], "sites_fractional": [["Si", 0.9279, 0.0054, 0.4402], ["Ge", 0.2194, 0.2142, 0.4257], ["Si", 0.0433, 0.5024, 0.4228], ["Ge", 0.2575, 0.7341, 0.4216], ["Si", 0.5228, 0.0396, 0.4154], ["Ge", 0.7428, 0.2547, 0.4102], ["Si", 0.5186, 0.4693, 0.4277], ["Ge", 0.7293, 0.6828, 0.4202], ["Si", 0.1418, 0.3678, 0.3779], ["Ge", 0.3736, 0.1379, 0.3745], ["Si", 0.1224, 0.866, 0.3859], ["Ge", 0.3888, 0.6032, 0.3833], ["Si", 0.6152, 0.3778, 0.3727], ["Ge", 0.8864, 0.1215, 0.3794], ["Si", 0.6175, 0.8613, 0.3843], ["Ge", 0.888, 0.5973, 0.375], ["Si", 0.0093, 0.2521, 0.3372], ["Ge", 0.2389, 0.9999, 0.3391], ["Si", 0.0011, 0.7491, 0.3381], ["Ge", 0.2527, 0.4998, 0.3361], ["Si", 0.5005, 0.2498, 0.3327], ["Ge", 0.745, 0.992, 0.3395], ["Si", 0.4994, 0.7435, 0.339], ["Ge", 0.7453, 0.4981, 0.333], ["Si", 0.1223, 0.125, 0.294], ["Ge", 0.3778, 0.375, 0.294], ["Si", 0.1223, 0.625, 0.294], ["Ge", 0.3778, 0.875, 0.294], ["Si", 0.6223, 0.125, 0.294], ["Ge", 0.8778, 0.375, 0.294], ["Si", 0.6223, 0.625, 0.294], ["Ge", 0.8778, 0.875, 0.294], ["Si", 0.0027, 0.0, 0.252], ["Ge", 0.2472, 0.25, 0.252], ["Si", 0.0027, 0.5, 0.252], ["Ge", 0.2472, 0.75, 0.252], ["Si", 0.5027, 0.0, 0.252], ["Ge", 0.7472, 0.25, 0.252], ["Si", 0.5027, 0.5, 0.252], ["Ge", 0.7472, 0.75, 0.252], ["Si", 0.1223, 0.375, 0.21], ["Ge", 0.3778, 0.125, 0.21], ["Si", 0.1223, 0.875, 0.21], ["Ge", 0.3778, 0.625, 0.21], ["Si", 0.6223, 0.375, 0.21], ["Ge", 0.8778, 0.125, 0.21], ["Si", 0.6223, 0.875, 0.21], ["Ge", 0.8778, 0.625, 0.21], ["Si", 0.0027, 0.25, 0.168], ["Ge", 0.2472, 0.0, 0.168], ["Si", 0.0027, 0.75, 0.168], ["Ge", 0.2472, 0.5, 0.168], ["Si", 0.5027, 0.25, 0.168], ["Ge", 0.7472, 0.0, 0.168], ["Si", 0.5027, 0.75, 0.168], ["Ge", 0.7472, 0.5, 0.168], ["Si", 0.1223, 0.125, 0.126], ["Ge", 0.3778, 0.375, 0.126], ["Si", 0.1223, 0.625, 0.126], ["Ge", 0.3778, 0.875, 0.126], ["Si", 0.6223, 0.125, 0.126], ["Ge", 0.8778, 0.375, 0.126], ["Si", 0.6223, 0.625, 0.126], ["Ge", 0.8778, 0.875, 0.126], ["Si", 0.0085, 0.9972, 0.0828], ["Ge", 0.2478, 0.2479, 0.0814], ["Si", 0.9992, 0.5078, 0.0835], ["Ge", 0.2489, 0.7482, 0.0857], ["Si", 0.4972, 0.0061, 0.0847], ["Ge", 0.7401, 0.2538, 0.0851], ["Si", 0.4964, 0.5084, 0.0828], ["Ge", 0.7446, 0.7542, 0.0836], ["Si", 0.1169, 0.3782, 0.0426], ["Ge", 0.3823, 0.1216, 0.0367], ["Si", 0.1422, 0.8717, 0.0406], ["Ge", 0.3764, 0.6402, 0.0389], ["Si", 0.6175, 0.3851, 0.0422], ["Ge", 0.8793, 0.1306, 0.0465], ["Si", 0.6198, 0.8876, 0.0442], ["Ge", 0.8796, 0.6425, 0.0395], ["Si", 0.9911, 0.2543, 0.0034], ["Ge", 0.3054, 0.9497, 0.9881], ["Si", 0.0173, 0.7613, 0.998], ["Ge", 0.2113, 0.5342, 0.0019], ["Si", 0.5132, 0.2504, 0.9995], ["Ge", 0.7257, 0.0399, 0.004], ["Si", 0.515, 0.7636, 0.0004], ["Ge", 0.7776, 0.4796, 0.0031], ["N", 0.4237, 0.0428, 0.4563], ["N", 0.0558, 0.3477, 0.7688], ["N", 0.9784, 0.8866, 0.9676], ["N", 0.9693, 0.8146, 0.8376], ["Si", 0.0682, 0.0225, 0.9532], ["Si", 0.0927, 0.5473, 0.933], ["N", 0.4915, 0.5058, 0.9231], ["N", 0.7388, 0.891, 0.5543], ["N", 0.2847, 0.4219, 0.7506], ["N", 0.7266, 0.753, 0.8325], ["N", 0.2187, 0.6547, 0.5683], ["Si", 0.5849, 0.0634, 0.8583], ["Si", 0.6753, 0.5445, 0.5002], ["Si", 0.3885, 0.9219, 0.621], ["N", 0.6261, 0.5645, 0.4492], ["N", 0.8737, 0.6816, 0.6518], ["N", 0.7083, 0.6919, 0.5147], ["Si", 0.0547, 0.353, 0.714], ["Si", 0.6157, 0.5814, 0.9433], ["Si", 0.3733, 0.0267, 0.7116], ["N", 0.8027, 0.4418, 0.6329], ["N", 0.4252, 0.2898, 0.9578], ["N", 0.4249, 0.0222, 0.6615], ["Si", 0.4022, 0.3909, 0.6297], ["Si", 0.1984, 0.3759, 0.7913], ["Si", 0.8661, 0.9107, 0.5851], ["N", 0.3611, 0.8622, 0.884], ["Si", 0.4015, 0.2046, 0.4672], ["Si", 0.0465, 0.0916, 0.8661], ["N", 0.2764, 0.2484, 0.8109], ["Si", 0.7123, 0.1496, 0.4765], ["N", 0.4836, 0.0543, 0.8158], ["Si", 0.9189, 0.9826, 0.6646], ["N", 0.6593, 0.1137, 0.5234], ["N", 0.1177, 0.1507, 0.5701], ["N", 0.9806, 0.0243, 0.9072], ["N", 0.2105, 0.9695, 0.9413], ["N", 0.0917, 0.8833, 0.7725], ["N", 0.9454, 0.1278, 0.8282], ["N", 0.387, 0.1744, 0.7381], ["Si", 0.5901, 0.586, 0.7255], ["N", 0.2352, 0.9101, 0.6051], ["Si", 0.3971, 0.4933, 0.7189], ["Si", 0.7572, 0.7892, 0.6553], ["N", 0.8161, 0.056, 0.6983], ["N", 0.519, 0.2932, 0.8106], ["Si", 0.4862, 0.5765, 0.8779], ["Si", 0.8237, 0.2246, 0.8613], ["N", 0.6364, 0.173, 0.9818], ["Si", 0.4892, 0.8457, 0.913], ["N", 0.119, 0.6911, 0.6397], ["Si", 0.7787, 0.02, 0.5306], ["N", 0.9237, 0.2927, 0.6934], ["N", 0.7441, 0.8191, 0.7065], ["Si", 0.4167, 0.9043, 0.48], ["N", 0.0388, 0.4713, 0.6797], ["Si", 0.2473, 0.4942, 0.5634], ["N", 0.8555, 0.7298, 0.4533], ["N", 0.8098, 0.9433, 0.78], ["N", 0.0799, 0.652, 0.8915], ["N", 0.9906, 0.4399, 0.9117], ["Si", 0.2619, 0.2399, 0.8627], ["Si", 0.532, 0.4322, 0.7994], ["Si", 0.4925, 0.6561, 0.6425], ["N", 0.0405, 0.0556, 0.6458], ["N", 0.6015, 0.9212, 0.8835], ["N", 0.834, 0.7984, 0.9059], ["N", 0.6419, 0.6821, 0.7622], ["N", 0.5913, 0.4587, 0.5315], ["N", 0.4692, 0.6142, 0.6948], ["N", 0.5787, 0.702, 0.9006], ["N", 0.8324, 0.2033, 0.7678], ["N", 0.1723, 0.2679, 0.697], ["N", 0.3444, 0.6169, 0.8644], ["N", 0.3285, 0.1183, 0.8877], ["N", 0.5184, 0.4773, 0.7519], ["Si", 0.2364, 0.7513, 0.6099], ["Si", 0.4176, 0.1384, 0.6254], ["N", 0.1074, 0.6446, 0.4335], ["N", 0.1561, 0.9831, 0.853], ["Si", 0.4291, 0.214, 0.9113], ["N", 0.1083, 0.2373, 0.8721], ["N", 0.9966, 0.3978, 0.4535], ["N", 0.2338, 0.4857, 0.9457], ["N", 0.7591, 0.0176, 0.9471], ["Si", 0.1901, 0.6081, 0.853], ["Si", 0.4701, 0.3705, 0.5157], ["N", 0.965, 0.581, 0.5783], ["Si", 0.7706, 0.6906, 0.7341], ["N", 0.8869, 0.3562, 0.9835], ["N", 0.8127, 0.9182, 0.6341], ["Si", 0.6944, 0.7977, 0.8804], ["Si", 0.4957, 0.5553, 0.5623], ["N", 0.8332, 0.0352, 0.4793], ["Si", 0.1125, 0.8642, 0.822], ["N", 0.3858, 0.7677, 0.6307], ["Si", 0.876, 0.9325, 0.9317], ["N", 0.2409, 0.1503, 0.6327], ["Si", 0.1434, 0.1243, 0.6809], ["N", 0.0309, 0.8914, 0.4325], ["N", 0.5174, 0.9165, 0.5178], ["Si", 0.1685, 0.2671, 0.6044], ["Si", 0.0274, 0.7683, 0.7416], ["N", 0.7952, 0.2568, 0.9102], ["N", 0.4778, 0.2684, 0.6179], ["N", 0.0648, 0.152, 0.9764], ["N", 0.9234, 0.315, 0.5361], ["Si", 0.0887, 0.6133, 0.6815], ["N", 0.4741, 0.787, 0.8142], ["N", 0.0051, 0.7083, 0.5074], ["Si", 0.1507, 0.0382, 0.6066], ["Si", 0.0094, 0.7453, 0.456], ["Si", 0.8914, 0.17, 0.7203], ["N", 0.3353, 0.7924, 0.4652], ["N", 0.3794, 0.3904, 0.6823], ["N", 0.4462, 0.8557, 0.963], ["Si", 0.0804, 0.6282, 0.5443], ["Si", 0.9774, 0.6966, 0.6132], ["N", 0.8925, 0.7184, 0.7648], ["N", 0.5665, 0.1538, 0.9008], ["N", 0.4311, 0.9219, 0.7422], ["Si", 0.7618, 0.5693, 0.6536], ["N", 0.0319, 0.1159, 0.7296], ["Si", 0.3099, 0.2962, 0.7159], ["Si", 0.0933, 0.9821, 0.7339], ["Si", 0.8165, 0.0826, 0.8008], ["N", 0.7748, 0.2852, 0.4655], ["Si", 0.3656, 0.4153, 0.9318], ["N", 0.4655, 0.5269, 0.6144], ["Si", 0.9476, 0.2705, 0.795], ["N", 0.0821, 0.6307, 0.9765], ["N", 0.5612, 0.5506, 0.8321], ["N", 0.1159, 0.4719, 0.5376], ["N", 0.9016, 0.3466, 0.839], ["N", 0.1183, 0.6636, 0.7265], ["N", 0.7462, 0.4974, 0.9446], ["N", 0.1448, 0.4645, 0.8369], ["Si", 0.2645, 0.9797, 0.8925], ["Si", 0.4195, 0.1952, 0.7906], ["Si", 0.9271, 0.3844, 0.6511], ["N", 0.9864, 0.8241, 0.5866], ["Si", 0.6903, 0.1533, 0.934], ["N", 0.8858, 0.0626, 0.5653], ["Si", 0.9685, 0.1935, 0.5654], ["N", 0.6114, 0.6593, 0.9849], ["Si", 0.8544, 0.6649, 0.5011], ["Si", 0.0359, 0.3776, 0.8661], ["N", 0.5199, 0.7015, 0.5608], ["Si", 0.8234, 0.9306, 0.7276], ["Si", 0.887, 0.3742, 0.4872], ["N", 0.3559, 0.3378, 0.8874], ["Si", 0.6159, 0.7945, 0.5389], ["N", 0.6344, 0.1344, 0.432], ["Si", 0.855, 0.3878, 0.9346], ["Si", 0.5121, 0.0707, 0.5392], ["N", 0.7249, 0.1166, 0.8415], ["N", 0.0103, 0.3195, 0.6075], ["N", 0.2193, 0.0088, 0.7063], ["N", 0.6489, 0.6857, 0.6407], ["Si", 0.9636, 0.7472, 0.8827], ["N", 0.2069, 0.7449, 0.8275], ["N", 0.4408, 0.2079, 0.518], ["N", 0.9753, 0.8901, 0.7091], ["N", 0.4646, 0.3586, 0.4617], ["Si", 0.8474, 0.8063, 0.8047], ["Si", 0.3508, 0.7617, 0.845], ["N", 0.7325, 0.5662, 0.7063], ["Si", 0.5985, 0.6913, 0.8094], ["N", 0.377, 0.4746, 0.5382], ["Si", 0.4664, 0.9238, 0.7885], ["Si", 0.9897, 0.4304, 0.5657], ["N", 0.2561, 0.3928, 0.6043], ["N", 0.8269, 0.5119, 0.4995], ["N", 0.4524, 0.0335, 0.5868]]}, "definitions": "The barrier for holes is the channel's valence edge less the insulator's, and that for electrons is the insulator's conduction edge less the channel's. By our own rule, the glass's valence edge passes over one filled level for every 20 anions, which in oxides usually puts it 0.2 to 0.7 eV under the highest, and with nitrogen can put it further. Its conduction edge passes over up to as many empty levels that are spread over fewer than ten atoms.", "notes_on_the_results": {"why_null": "Most of this design's stacks have no gap, so charge can cross their interfaces and pin the line-up. The mean barriers are left null, as are those of each stack with no gap."}, "run_times": ["r²SCAN and HSE06 on the channel's crystal in our DFT code (8 atoms): 40 s on 16 vCPUs (AMD EPYC).", "melt, quench and vibrations of the glass with PET-MAD, 6 runs (133 atoms): 1,193 to 2,616 s each on 4 vCPUs (AMD EPYC, Intel Xeon).", "r²SCAN relaxation of the glass in our DFT code, 4 runs (133 atoms): 79 to 290 s each on 16 vCPUs (AMD EPYC, Intel Xeon).", "levels of the glass in our DFT code, once with HSE06 and twice with dielectric-dependent PBE0, 4 runs (133 atoms): 159 to 554 s each on 16 vCPUs (AMD EPYC).", "r²SCAN relaxation of the glass in our DFT code, with no result, 2 runs: 426 to 489 s each on 16 vCPUs (AMD EPYC, Intel Xeon).", "melt and quench of the insulator on the channel with PET-MAD, 10 runs (262 atoms): 524 to 1,491 s each on 16 vCPUs (AMD EPYC, Intel Xeon).", "r²SCAN relaxation of the stack in our DFT code, 10 runs (262 atoms): 174 to 521 s each on 16 vCPUs (Intel Xeon)."]}